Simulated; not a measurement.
{"formula": "Cu", "space_group": "Fm-3m", "property": "the elastic constants, and the bulk, shear and Young's moduli", "method": {"name": "small strains, starting from the crystal as relaxed in AM05", "program": "VASP 6.6.1", "run_in": "AM05", "as_run": ["VASP strained the relaxed crystal, in AM05."], "in_general": "The cell is strained slightly along each independent direction, its atoms are relaxed, and the elastic constants are read from the stresses, in the ground state's own method and magnetic order. The moduli are Hill's means for a dense polycrystal at 0 K. They say how a perfect crystal gives at first, and nothing of when it yields or breaks. Our DFT code, VASP or ABINIT gives the forces and stresses, and our own scripts fit the constants to them. Outside our DFT code they also relax the atoms, and they correct VASP's stress for its cutoff."}, "notes": ["VASP strained the relaxed crystal, in AM05."], "values": {"bulk_modulus_in_GPa": 166, "shear_modulus_in_GPa": 61, "Young's_modulus_in_GPa": 163}, "structure": {"cell": {"a": 3.564}, "sites": [["Cu", "4a", 0, 0, 0]], "relaxed_in": "AM05", "starting_structure": "a measured one from the Crystallography Open Database"}, "notes_on_the_results": {"notes": ["Elastic constants in GPa (atoms relaxed under strains of about 2%): C₁₁ = 207, C₁₂ = 146, C₄₄ = 95.9.", "A polycrystal, by Hill's mean: bulk modulus 166 GPa, shear modulus 60.9 GPa, Young's modulus 163 GPa, Poisson's ratio 0.34."]}, "run_times": {"this_calculation": ["The learned potential PET-OMat, finite-difference Hessian to precondition DFT's relaxation, 2 runs (1 atom): 1 s each on 4 vCPUs (AMD EPYC).", "VASP, AM05 relaxation in a fixed cell for the elastic constants, 2 runs (1 atom, 32×32×32 k-mesh, 1 step): 71 to 95 s each on 16 vCPUs.", "Together these used 44 vCPU-minutes."]}}